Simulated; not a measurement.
{"formula": "CaMnSe2", "space_group": "P-3m1", "property": "Bader charges", "method": {"name": "r²SCAN, with Bader's analysis of the density", "program": "our DFT code", "known_error": "In our tests on over 100 crystals, our DFT code's and VASP's mean charges of an element differed by 0.01 e in the median, and by about 0.3 e at most, in perchlorates, where our DFT code's match a calculation with all the electrons."}, "notes": ["A Bader charge is not an oxidation state: in a salt it's usually smaller, and in an alloy it also counts how the atoms share the space.", "Our own script averages the atoms' charges, and gives any maximum of the density on a bond between two like atoms of a non-metal or metalloid to those atoms.", "The remaining notes are on the crystal's structure and ground state.", "r²SCAN can choose the wrong magnetic order, or give one to a crystal that really has none."], "caution": "The crystal's structure or ground state is in some doubt; see the notes after the results.", "structure": {"cell": {"a": 3.976, "c": 6.758}, "sites": [["Ca", "1a", 0, 0, 0], ["Mn", "1b", 0, 0, 0.5], ["Se", "2d", "1/3", "2/3", 0.2729]], "relaxed_in": "r²SCAN", "starting_structure": "a calculated one from the Alexandria database"}, "values": {"mean_charges_e": {"Ca": 1.47, "Mn": 1.19, "Se": -1.33}, "mean_basin_volumes_Å3": {"Ca": 13.6, "Mn": 12.9, "Se": 33.0}}, "ground_state": {"method": "r²SCAN", "program": "our DFT code", "energy_above_hull_meV_per_atom": 86, "magnetic_order": "antiferromagnetic"}, "notes_on_the_results": {"notes": ["The remaining notes are on the crystal's structure and ground state.", "Another structure of this formula, one from the Materials Project in space group R-3m, lies 27 meV per atom below the crystal.", "A non-collinear magnetic order, of which none was calculated, is likely to be lower.", "Without a U, the gap in r²SCAN of a compound with moments on an open d shell can be several times too narrow."]}, "run_times": {"this_property": ["Our DFT code, r²SCAN single point with Bader charges (16 atoms, 144 k-points, spin-polarised): 41 s on 16 vCPUs (AMD EPYC)."]}}